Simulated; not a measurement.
{"formula": "K2Cd2OSe2", "space_group": "C2/m", "property": "band gap", "method": {"name": "HSE06, without phonons or spin–orbit coupling, but for the values that name the coupling", "program": "dft", "known_error": "In our tests on 150 semiconductors to which it gave 1 to 4 eV, HSE06 missed the measured gap by 0.3 eV on average, and was up to about 1 eV too narrow in ionic ones."}, "notes": ["In our tests on 16 gaps under 4 eV, HSE06 with the coupling was 0.2 eV narrower than measured on average, and it can be 1 eV narrower in an ionic crystal."], "values": {"band_gap_eV": 2.39, "gap_type": "direct", "valence_top_at": "Γ", "conduction_bottom_at": "Γ", "least_direct_gap_eV": 2.39, "band_gap_with_spin_orbit_eV": 2.34}, "structure": {"cell": {"a": 12.979, "b": 4.194, "c": 7.393, "beta": 120.93}, "sites": [["K", "4i", 0.4538, 0, 0.7124], ["Cd", "4i", 0.1815, 0, 0.0835], ["O", "2a", 0, 0, 0], ["Se", "4i", 0.1833, 0, 0.709]], "relaxed_in": "r²SCAN+rVV10", "starting_structure": "a calculated one from the Alexandria database"}, "ground_state": {"method": "r²SCAN+rVV10", "program": "dft", "energy_above_hull_meV_per_atom": 31, "band_gap_eV": 1.85, "magnetic_order": "none"}, "notes_on_the_results": {"notes": ["The gap with spin–orbit coupling is HSE06's, less the 0.05 eV that the coupling takes from the gap in r²SCAN on this structure."]}, "run_times": {"this_property": ["HSE06 single point with band energies (7 atoms, 54 k-points, bands at 4 k-points): 22 s on 16 vCPUs (Intel Xeon).", "r²SCAN single point, 2 runs (7 atoms): 7 s (54 k-points) and 27 s (225 k-points) on 4 vCPUs (Intel Xeon).", "r²SCAN single point with band energies, 2 runs (7 atoms, 54 k-points): 7 s (bands at 6 k-points) and 14 s (bands at 116 k-points) on 4 vCPUs (Intel Xeon).", "r²SCAN+SOC single point with band energies (7 atoms, 54 k-points, with a search for the band edges over many further k-points): 11 s on 16 vCPUs (Intel Xeon).", "Together these used 12 vCPU-minutes.", "Of these, the runs added for a study of the band edges with spin–orbit coupling (methods run: r²SCAN, r²SCAN+SOC) used 6.6 vCPU-minutes.", "A calculation may also rest on runs that weren't added for it."]}}